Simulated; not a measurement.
{"formula": "La2AgAu", "space_group": "Pmn2_1", "property": "Mössbauer parameters", "of": {"nucleus": "197Au"}, "method": {"name": "r²SCAN", "program": "dft", "known_error": "Those of linear gold(I) were 11 to 38% too small, and those of square-planar gold(III) up to 1.9 mm/s off, most of all where the measured one is near zero."}, "notes": ["Spin–orbit coupling is left out, which can move the gradients at and beside Au. In our tests it moved some heavy elements' by next to nothing, and Bi's in Bi₂Se₃ by over half.", "The line was fitted to shifts from −1.47 to +2.45 mm/s, so one outside that range may be further off."], "structure": {"cell": {"a": 4.919, "b": 7.684, "c": 5.939}, "sites": [["La", "2a", 0, 0.0639, 0], ["La", "2a", 0, 0.5667, 0.2174], ["Ag", "2a", 0, 0.7121, 0.7185], ["Au", "2a", 0, 0.2111, 0.5003]], "relaxed_in": "r²SCAN", "starting_structure": "a calculated one from the Open Quantum Materials Database"}, "values": {"sites": {"Au": {"isomer_shift_mm_per_s": null, "quadrupole_splitting_mm_per_s": -1.74, "Vzz_1e21_V_per_m2": -15.4, "asymmetry": 0.66, "Vzz_axis": "along a"}}}, "ground_state": {"method": "r²SCAN", "program": "dft", "energy_above_hull_meV_per_atom": 0, "magnetic_order": "none"}, "notes_on_the_results": {"notes": ["The parameters are for atoms at rest. Velocities are for the γ ray of 77.3 keV. The splitting has the sign of eQVzz, for the ground level's tabulated quadrupole moment Q of +547 mb (Stone, IAEA, INDC(NDS)-0833, 2021).", "At Au the isomer shift comes out as +6.75 mm/s.", "By Löwdin's projections in the DFT code, Au's d orbitals hold 9.57 electrons, and dxy + dx²−y² − (dxz + dyz)/2 − dz² is 0.00, with z along the axis of Vzz. These counts move charge from anions to cations, so they compare only between sites with like neighbours, and to about 0.03 electron. A positive imbalance makes Vzz more positive, but uneven p orbitals, which aren't counted, often outweigh it.", "The isomer shift is against a source in Pt, from the density at the nucleus by a straight line that is fitted to the measured shifts of 12 sites. It misses those by nearly a fifth of their range, so the shift isn't given as a value."]}, "run_times": {"this_property": ["r²SCAN single point with electric field gradients (8 atoms, 1,760 k-points): 50 s on 16 vCPUs (Intel Xeon).", "r²SCAN single point with electric field gradients on a coarser k-mesh as a check (8 atoms, 840 k-points): 1.9 min on 4 vCPUs (Intel Xeon).", "r²SCAN single point (8 atoms, 400 k-points): 95 s on 4 vCPUs (Intel Xeon).", "Together these used 27 vCPU-minutes."]}}